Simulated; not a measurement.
{"material": "amorphous SiO₂/largely crystalline HfO₂ with an oxide layer of 75% U and 25% Yb", "family": "dipole layers between amorphous silica and largely crystalline hafnia", "design": {"dopant": "U", "codopant": "Yb", "share": 25}, "added_cations_1e14_per_cm2": {"U": 5.44, "Yb": 1.81}, "method": "Learned potentials made this structure. NEP89 quenched the two films, and PET-MAD relaxed them, and then, with every mass set to 25 u, melted the middle of the stack at 5000 K, held it at 3200 K for 4.5 ps, cooled it to 1400 K in 9 ps and then to 100 K, and relaxed it. r²SCAN in VASP at 420 eV (PAW, Γ point, dipole correction) then relaxed it for up to 12 steps, towards 0.12 eV/Å. Atoms tagged 0 stayed where the potentials put them, and those tagged 2 moved as one body. A threshold shift is the vacuum step of a blank, which is the same stack with a layer of HfO₂, less this stack's. The learned potential is poor for open 4f shells, so it melted Lu in place of Yb, and only the DFT relaxation tells the two apart. There Yb is trivalent, with its 4f electrons held in the core, so their levels are left out of the gap. Our DFT code has no PAW file of Eu, Gd or Yb with 4f in the core, so VASP calculated these cells. The undoped ones are our DFT code's.", "check_against_measurements": "This method missed its check: for six elements, differences between mean shifts were 0.32 V off, where 0.25 was allowed and predicting no change gives 0.44. That supports a large change's direction, and not its size. The other quantities are unchecked. No measured shift was compared for U. No measured shift was compared for Yb.", "limits": "There is no silicon channel, gate metal or fixed charge, and the layer was put at the interface by hand. The potentials have no explicit long-range electrostatics. PET-MAD's energies favour large dipoles more than r²SCAN's do, so it probably exaggerates differences between layers. The slab's free faces can set its gap. The melt's height is fixed by an assumed volume for each oxide, which the added thickness mostly repeats.", "note": "This is one small glass. Its step scatters from glass to glass by 0.6 to 1.2 V, depending on the layer, so only the mean of many is a prediction. A state's shares are of its weight inside VASP's PAW spheres, and another division would give other shares.", "zero_of_the_shifts": "The blank only adds HfO₂ to HfO₂, which should shift nothing, yet its vacuum step lies 0.26 ± 0.05 V from that of the stack with no layer, for an unknown cause. So the zero of these shifts is unsure by about that much, and those from the blank were mostly more negative than the measured ones. This layer's mean shift is negative from the blank and positive from the stack with no layer, so the calculation doesn't show which way it moves a threshold.", "threshold_shift_of_all_cells_V": {"mean": -0.079, "standard_error": 0.065, "cells": 127, "mean_from_the_stack_with_no_layer": 0.186}, "r2SCAN": {"vacuum_step_hafnia_less_silica_eV": -2.317, "slab_gap_eV": 1.832, "highest_filled_state_shares": {"O": 0.88, "Si": 0.01, "Hf": 0.0, "U": 0.05, "Yb": 0.07}, "lowest_empty_state_shares": {"O": 0.03, "Si": 0.0, "Hf": 0.01, "U": 0.97, "Yb": 0.0}, "threshold_shift_V": 0.928, "largest_force_left_eV_per_angstrom": 0.25, "dopants": {"U": {"effective_coordination_number": 4.65, "oxygen_bond_angstrom": 2.026, "share_of_its_oxygens_on_Si": 0.26, "share_of_its_oxygens_on_Hf": 0.37}, "Yb": {"effective_coordination_number": 5.18, "oxygen_bond_angstrom": 2.169, "share_of_its_oxygens_on_Si": 0.44, "share_of_its_oxygens_on_Hf": 0.0}}, "Si_O_Si_bridges": 42, "oxygens_on_one_Si": 12, "O_O_bonds": 0}, "structure_from_the_learned_potentials": {"cell_angstrom": [10.5, 10.5, 30.0], "elements": "O O O Si O O Si Si O O O O O O Si O O Si Si O O O Si O O Si Si Si Si O O O Si Si O O O O O O O O O Si O Si O O O O O O Si Si Si O Si O Si O Si O O Si O Si Si O O O O O O O Hf O O O Hf O O O Hf O O O O Hf Hf Hf O Hf Hf Hf O Hf Hf O Hf O Hf Hf O O O Hf Hf O O O O O Hf O O O Hf O O O Hf Hf O Hf O Hf Hf O O O O O O O O O Hf O O O O O O O O O O O O O O O U O O O O O O U O U O O O U O Yb Yb U O O U", "tags": "00101011101100111000011000001111010101111000110011001100011111110000110021212221121112122211212111211121221221111212221222212111111222112222121211111111111111111111111111111", "positions_angstrom": [[1.993, 1.491, 8.816], [4.124, 2.274, 7.42], [8.202, 10.198, 18.319], [9.264, 4.665, 5.895], [8.668, 9.135, 10.089], [5.684, 2.677, 5.388], [4.698, 10.057, 9.469], [3.419, 3.756, 11.323], [10.291, 0.158, 11.261], [8.797, 4.752, 7.45], [9.288, 9.2, 13.362], [0.898, 5.824, 9.716], [2.145, 7.383, 7.88], [10.11, 0.345, 8.572], [6.939, 6.193, 9.691], [1.927, 6.955, 14.92], [4.606, 4.602, 12.11], [0.971, 0.713, 7.809], [4.201, 2.12, 5.814], [4.209, 0.537, 5.452], [8.827, 8.846, 5.905], [3.43, 2.287, 12.001], [10.126, 9.794, 9.903], [0.707, 1.694, 6.526], [6.186, 9.282, 5.884], [2.077, 8.446, 6.647], [9.853, 7.606, 6.215], [4.667, 9.713, 6.272], [4.601, 1.194, 11.754], [1.871, 9.374, 12.404], [5.769, 6.537, 10.712], [6.645, 4.842, 8.831], [0.854, 7.152, 8.844], [8.659, 4.271, 11.072], [7.365, 2.613, 7.519], [6.367, 7.969, 13.029], [4.688, 10.034, 7.861], [3.463, 9.25, 10.134], [0.552, 6.648, 12.209], [0.673, 8.547, 9.753], [4.311, 10.241, 12.375], [10.065, 7.369, 7.841], [2.804, 2.816, 5.241], [7.881, 3.848, 8.436], [4.727, 1.047, 10.122], [7.302, 2.347, 12.989], [1.689, 9.894, 7.252], [1.978, 3.761, 7.518], [8.238, 5.783, 10.622], [7.237, 7.443, 8.689], [3.549, 8.567, 5.972], [7.71, 10.076, 7.908], [3.287, 9.102, 11.771], [0.813, 5.398, 11.305], [2.926, 2.761, 8.386], [8.186, 3.61, 5.222], [1.425, 3.113, 6.132], [6.1, 9.406, 9.932], [9.644, 0.183, 12.756], [8.404, 1.21, 12.755], [7.416, 9.012, 9.112], [10.174, 4.271, 11.537], [5.933, 1.777, 12.41], [3.325, 7.18, 15.744], [9.304, 6.249, 5.478], [7.235, 2.443, 5.896], [7.643, 9.903, 6.298], [7.726, 0.898, 5.606], [8.575, 3.296, 9.766], [2.134, 4.602, 11.727], [0.268, 4.088, 5.562], [0.856, 7.983, 5.663], [8.333, 4.951, 24.725], [8.6, 3.343, 19.744], [1.789, 3.198, 24.349], [8.745, 0.91, 15.773], [8.331, 1.452, 24.721], [0.317, 10.199, 22.964], [9.704, 8.448, 23.251], [4.716, 4.796, 21.217], [9.799, 1.373, 21.138], [0.315, 3.2, 22.962], [3.78, 8.293, 18.39], [4.671, 8.434, 21.214], [8.47, 7.809, 16.636], [3.04, 10.206, 22.766], [3.717, 7.585, 12.168], [1.79, 10.199, 24.352], [1.79, 6.698, 24.345], [7.04, 6.699, 24.353], [0.138, 4.414, 18.678], [0.171, 3.258, 20.358], [4.456, 8.451, 23.248], [1.479, 6.517, 21.135], [3.084, 8.451, 24.718], [8.644, 5.117, 18.66], [5.284, 10.262, 20.438], [6.925, 1.152, 20.627], [7.036, 3.198, 24.35], [9.146, 7.083, 19.115], [8.474, 10.467, 20.276], [6.212, 7.076, 20.66], [0.641, 1.45, 24.778], [4.319, 1.391, 21.183], [3.084, 4.948, 24.716], [9.703, 1.449, 23.25], [1.468, 10.325, 20.751], [5.892, 8.453, 24.778], [5.566, 3.198, 22.96], [8.903, 4.582, 16.605], [10.323, 5.108, 21.233], [3.493, 8.65, 16.446], [3.613, 3.192, 20.363], [3.042, 6.701, 22.762], [7.164, 8.892, 20.617], [5.568, 6.701, 22.963], [4.451, 1.448, 23.25], [0.643, 4.952, 24.775], [10.427, 9.82, 19.552], [8.291, 10.199, 22.767], [7.039, 10.199, 24.35], [9.702, 4.95, 23.25], [8.334, 8.449, 24.723], [3.511, 2.797, 16.478], [0.643, 8.446, 24.776], [6.798, 3.388, 20.747], [2.0, 5.245, 18.219], [6.801, 5.224, 17.681], [2.977, 9.771, 19.676], [2.12, 1.684, 15.598], [3.129, 3.444, 18.347], [8.29, 6.699, 22.767], [0.318, 6.698, 22.956], [5.891, 4.949, 24.775], [6.638, 9.556, 15.72], [2.096, 4.646, 20.324], [4.455, 4.949, 23.246], [5.89, 1.448, 24.776], [3.037, 3.195, 22.763], [3.082, 1.451, 24.726], [5.303, 7.189, 18.997], [8.288, 3.203, 22.766], [1.757, 1.933, 20.45], [5.57, 10.2, 22.957], [0.516, 6.489, 17.14], [7.28, 5.371, 20.352], [0.173, 1.865, 17.571], [10.46, 3.624, 14.596], [7.006, 2.366, 17.345], [0.245, 0.762, 13.828], [3.47, 3.568, 9.697], [4.496, 6.751, 14.712], [6.868, 4.307, 15.956], [3.398, 6.344, 17.171], [5.436, 3.038, 19.494], [4.867, 4.021, 15.698], [4.795, 1.298, 16.377], [7.005, 5.803, 14.516], [1.857, 4.314, 16.318], [0.139, 1.403, 15.775], [2.181, 7.073, 19.33], [6.683, 0.583, 16.796], [9.69, 6.713, 14.584], [0.921, 8.407, 21.397], [7.133, 2.76, 14.547], [0.271, 5.304, 15.44], [0.244, 9.547, 16.559], [7.864, 7.97, 14.574], [0.742, 8.131, 13.532], [9.811, 8.49, 17.835], [5.283, 9.935, 18.52], [7.67, 3.729, 12.215], [5.322, 6.419, 12.779]]}, "structure_after_r2SCAN": {"cell_angstrom": [10.5, 10.5, 30.0], "elements": "O O O Si O O Si Si O O O O O O Si O O Si Si O O O Si O O Si Si Si Si O O O Si Si O O O O O O O O O Si O Si O O O O O O Si Si Si O Si O Si O Si O O Si O Si Si O O O O O O O Hf O O O Hf O O O Hf O O O O Hf Hf Hf O Hf Hf Hf O Hf Hf O Hf O Hf Hf O O O Hf Hf O O O O O Hf O O O Hf O O O Hf Hf O Hf O Hf Hf O O O O O O O O O Hf O O O O O O O O O O O O O O O U O O O O O O U O U O O O U O Yb Yb U O O U", "tags": "00101011101100111000011000001111010101111000110011001100011111110000110021212221121112122211212111211121221221111212221222212111111222112222121211111111111111111111111111111", "positions_angstrom": [[1.993, 1.491, 8.816], [4.124, 2.274, 7.42], [8.344, 10.224, 18.23], [9.264, 4.665, 5.895], [8.684, 9.124, 10.087], [5.684, 2.677, 5.388], [4.734, 10.066, 9.457], [3.457, 3.756, 11.311], [10.316, 0.16, 11.242], [8.797, 4.752, 7.45], [9.254, 9.267, 13.331], [0.932, 5.887, 9.81], [2.145, 7.383, 7.88], [10.11, 0.345, 8.572], [6.982, 6.21, 9.648], [2.009, 7.088, 14.918], [4.656, 4.61, 12.064], [0.971, 0.713, 7.809], [4.201, 2.12, 5.814], [4.209, 0.537, 5.452], [8.827, 8.846, 5.905], [3.48, 2.288, 11.998], [10.137, 9.79, 9.887], [0.707, 1.694, 6.526], [6.186, 9.282, 5.884], [2.077, 8.446, 6.647], [9.853, 7.606, 6.215], [4.667, 9.713, 6.272], [4.656, 1.205, 11.738], [1.935, 9.357, 12.37], [5.833, 6.553, 10.708], [6.65, 4.84, 8.842], [0.854, 7.152, 8.844], [8.704, 4.322, 11.039], [7.365, 2.613, 7.519], [6.515, 7.95, 12.944], [4.688, 10.034, 7.861], [3.499, 9.265, 10.126], [0.691, 6.612, 12.415], [0.685, 8.551, 9.748], [4.371, 10.255, 12.371], [10.065, 7.369, 7.841], [2.804, 2.816, 5.241], [7.881, 3.848, 8.436], [4.781, 1.059, 10.111], [7.343, 2.424, 12.936], [1.689, 9.894, 7.252], [1.978, 3.761, 7.518], [8.304, 5.828, 10.556], [7.247, 7.455, 8.645], [3.549, 8.567, 5.972], [7.71, 10.076, 7.908], [3.358, 9.115, 11.753], [0.874, 5.432, 11.387], [2.926, 2.761, 8.386], [8.186, 3.61, 5.222], [1.425, 3.113, 6.132], [6.121, 9.396, 9.936], [9.658, 0.234, 12.718], [8.488, 1.333, 12.696], [7.432, 9.014, 9.105], [10.191, 4.336, 11.579], [5.985, 1.799, 12.4], [3.431, 7.3, 15.691], [9.304, 6.249, 5.478], [7.235, 2.443, 5.896], [7.643, 9.903, 6.298], [7.726, 0.898, 5.606], [8.613, 3.317, 9.761], [2.167, 4.565, 11.759], [0.268, 4.088, 5.562], [0.856, 7.983, 5.663], [8.499, 5.086, 24.563], [8.76, 3.47, 19.628], [1.954, 3.333, 24.187], [8.762, 0.889, 15.695], [8.496, 1.586, 24.558], [0.483, 10.334, 22.802], [9.869, 8.583, 23.088], [4.897, 4.945, 21.074], [9.96, 1.485, 20.996], [0.481, 3.335, 22.8], [3.936, 8.394, 18.324], [4.816, 8.557, 21.061], [8.54, 7.88, 16.675], [3.206, 10.341, 22.604], [3.842, 7.606, 12.155], [1.955, 10.334, 24.189], [1.955, 6.832, 24.183], [7.206, 6.833, 24.191], [0.31, 4.477, 18.571], [0.318, 3.347, 20.236], [4.621, 8.586, 23.085], [1.612, 6.648, 20.989], [3.249, 8.586, 24.555], [8.847, 5.238, 18.576], [5.466, 10.386, 20.338], [7.1, 1.265, 20.471], [7.202, 3.333, 24.188], [9.374, 7.189, 19.097], [8.625, 10.56, 20.175], [6.359, 7.173, 20.539], [0.806, 1.584, 24.615], [4.492, 1.523, 21.044], [3.249, 5.083, 24.553], [9.869, 1.584, 23.088], [1.633, 10.449, 20.616], [6.058, 8.587, 24.615], [5.731, 3.332, 22.797], [9.038, 4.721, 16.519], [10.477, 5.225, 21.082], [3.591, 8.768, 16.406], [3.769, 3.328, 20.227], [3.208, 6.835, 22.599], [7.296, 9.008, 20.518], [5.734, 6.835, 22.801], [4.616, 1.583, 23.088], [0.808, 5.086, 24.613], [10.586, 9.907, 19.425], [8.457, 10.334, 22.604], [7.204, 10.334, 24.187], [9.867, 5.084, 23.088], [8.499, 8.584, 24.561], [3.606, 2.874, 16.387], [0.808, 8.581, 24.614], [6.961, 3.518, 20.614], [2.138, 5.363, 18.105], [6.958, 5.256, 17.663], [3.119, 9.89, 19.542], [2.192, 1.74, 15.595], [3.254, 3.547, 18.225], [8.456, 6.834, 22.605], [0.484, 6.833, 22.793], [6.057, 5.084, 24.612], [6.678, 9.587, 15.659], [2.29, 4.809, 20.193], [4.62, 5.084, 23.083], [6.055, 1.583, 24.614], [3.202, 3.329, 22.6], [3.248, 1.585, 24.563], [5.474, 7.285, 18.877], [8.453, 3.337, 22.603], [1.919, 2.059, 20.324], [5.735, 10.335, 22.795], [0.609, 6.533, 17.085], [7.454, 5.492, 20.234], [0.192, 1.882, 17.508], [10.539, 3.614, 14.615], [7.187, 2.458, 17.251], [0.308, 0.736, 13.786], [3.482, 3.57, 9.691], [4.582, 6.864, 14.647], [6.998, 4.35, 15.934], [3.546, 6.447, 17.099], [5.586, 3.164, 19.379], [4.982, 4.104, 15.648], [4.925, 1.4, 16.391], [7.078, 5.857, 14.513], [2.003, 4.45, 16.18], [0.197, 1.414, 15.71], [2.289, 7.217, 19.191], [6.817, 0.636, 16.743], [9.753, 6.816, 14.61], [1.11, 8.55, 21.29], [7.205, 2.825, 14.507], [0.389, 5.372, 15.306], [0.323, 9.553, 16.329], [7.892, 8.032, 14.576], [0.759, 8.28, 13.597], [9.979, 8.55, 17.754], [5.453, 10.035, 18.43], [7.668, 3.818, 12.17], [5.404, 6.421, 12.742]]}, "run_times": ["melt and quench of 2 cells with the learned potential PET-MAD, 64 runs (173 atoms): 2,969 to 5,810 s each on 4 vCPUs (AMD EPYC, Intel Xeon).", "r²SCAN relaxation in VASP, 127 runs (173 atoms): 1,730 to 6,597 s each on 16 vCPUs (AMD EPYC, Intel Xeon).", "HSE06 single point in VASP, 4 runs (173 atoms): 1,782 to 3,195 s each on 16 vCPUs (AMD EPYC, Intel Xeon).", "r²SCAN relaxation in VASP, with no result as it passed its time limit: 24,004 s on 16 vCPUs (Intel Xeon)."]}